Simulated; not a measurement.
{"formula": "Ba3Si4", "space_group": "P4_2/mnm", "property": "Seebeck coefficient against doping and temperature", "of": {"carriers": "electrons"}, "method": {"name": "Boltzmann equation at a constant relaxation time, on HSE06's bands with spin–orbit coupling, as our own script fitted them to its levels and r²SCAN's", "program": "The DFT code and BoltzTraP2 26.3.1", "known_error": "In our tests on five undoped semimetals at 300 K, it had the wrong sign in two, and missed the measured coefficients by 8 to 79 μV/K, while it gave another, Fe₂VAl, a false gap of about 1 eV. In later tests with the DFT code on ScAs and WSi₂, whose bands overlap by over 1 eV, it had the right signs, and missed their small coefficients by up to 7 μV/K. In our tests on 16 doped crystals with gaps under 1 eV in r²SCAN, it missed 66 measured coefficients by 20 μV/K in the median, and nine in ten by under 70. Our checks add no k-points between the lines that a note describes, so a value can occasionally be off by several times what they show, above all where many bands cross near an edge, as in a supercell."}, "notes": ["The undoped values hang on the gap, and the coefficient above all on the assumption that electrons and holes have the same relaxation time. At 300 K they hold only for a perfect crystal, since a real one's defects can outnumber so few carriers.", "Each mass is that of one parabolic band with as many electrons and the same conductivity or Seebeck coefficient. Those are of the electrons alone, and count the undoped crystal's own among them.", "The values without an axis are for grains of all orientations side by side.", "While one sign of carrier conducts, the coefficient depends on how the relaxation time changes with energy, and not on its length. The second set of values has scattering in proportion to the density of states, which in doped crystals missed measurements by more, nearly always falling short, and sometimes had the wrong sign.", "Doping only moves the Fermi level in the static crystal's bands, which is crude at 10²¹ per cm³. Phonon drag and polarons are left out, and whether the crystal can be so doped or so heated isn't calculated."], "caution": "Some of these results are doubtful; see the notes after them.", "values": {"net_doping_per_cm3": [1e+18, 1e+19, 1e+20, 1e+21], "seebeck_coefficient_microvolt_per_K": {"300 K": [-427, -237, -83, -52], "600 K": [-198, -280, -168, -80], "900 K": [-179, -202, -221, -99]}, "seebeck_coefficient_with_scattering_by_density_of_states_microvolt_per_K": {"300 K": [-386, -195, -44, -35], "600 K": [-302, -252, -91, -32], "900 K": [-217, -209, -133, -38]}, "seebeck_coefficient_by_axis_microvolt_per_K": {"a": {"300 K": [-423, -233, -81, -53], "600 K": [-190, -278, -172, -79], "900 K": [-189, -210, -226, -96]}, "c": {"300 K": [null, -249, -88, -46], "600 K": [-225, -288, -157, -82], "900 K": [-146, -172, -203, -108]}}, "conductivity_over_relaxation_time_1e18_per_ohm_m_s": {"300 K": [0.048, 0.48, 4.5, 37], "600 K": [0.3, 0.56, 4.3, 35], "900 K": [1.5, 1.6, 4.3, 33]}, "conductivity_over_relaxation_time_by_axis_1e18_per_ohm_m_s": {"a": {"300 K": [0.057, 0.56, 5.1, 48], "600 K": [0.35, 0.65, 5.0, 44], "900 K": [1.7, 1.9, 5.0, 40]}, "c": {"300 K": [null, 0.31, 3.3, 16], "600 K": [0.19, 0.38, 3.0, 17], "900 K": [0.97, 1.1, 2.8, 18]}}, "undoped_seebeck_coefficient_microvolt_per_K": {"300 K": -221, "600 K": -172, "900 K": -176}, "undoped_seebeck_coefficient_with_scattering_by_density_of_states_microvolt_per_K": {"300 K": -563, "600 K": -306, "900 K": -218}, "undoped_seebeck_coefficient_by_axis_microvolt_per_K": {"a": {"300 K": -160, "600 K": -164, "900 K": -186}, "c": {"300 K": null, "600 K": -202, "900 K": -142}}, "undoped_conductivity_over_relaxation_time_1e18_per_ohm_m_s": {"300 K": 0.0043, "600 K": 0.28, "900 K": 1.4}, "undoped_conductivity_over_relaxation_time_by_axis_1e18_per_ohm_m_s": {"a": {"300 K": 0.0054, "600 K": 0.33, "900 K": 1.7}, "c": {"300 K": null, "600 K": 0.18, "900 K": 0.96}}, "undoped_carriers_of_each_sign_per_cm3": {"300 K": 6.3e+16, "600 K": 4.8e+18, "900 K": 2.8e+19}, "fermi_level_above_the_conduction_band_bottom_eV": {"300 K": [-0.06, 0.0, 0.12, 0.36], "600 K": [-0.1, -0.05, 0.09, 0.35], "900 K": [-0.07, -0.06, 0.05, 0.33]}, "conductivity_mass_in_electron_masses": {"300 K": [0.59, 0.59, 0.62, 0.75], "600 K": [0.62, 0.62, 0.66, 0.8], "900 K": [0.69, 0.69, 0.71, 0.86]}, "seebeck_mass_in_electron_masses": {"300 K": [0.61, 0.61, 0.62, 1.8], "600 K": [0.68, 0.69, 0.78, 1.4], "900 K": [0.87, 0.87, 0.94, 1.2]}, "highest_power_factor_over_relaxation_time_1e10_W_per_m_K2_s": {"300 K": 12, "600 K": 25, "900 K": 36}, "doping_at_that_power_factor_per_cm3": {"300 K": 8e+20, "600 K": 7e+20, "900 K": 6e+20}, "seebeck_coefficient_at_that_power_factor_microvolt_per_K": {"300 K": -64, "600 K": -98, "900 K": -130}, "with_a_coefficient_of_at_least_100_microvolt_per_K": {"highest_power_factor_over_relaxation_time_1e10_W_per_m_K2_s": {"300 K": 3.4, "600 K": 25}, "doping_at_that_power_factor_per_cm3": {"300 K": 4e+19, "600 K": 7e+20}, "seebeck_coefficient_at_that_power_factor_microvolt_per_K": {"300 K": -134, "600 K": -101}}, "gap_of_these_bands_eV": 0.33}, "structure": {"cell": {"a": 8.585, "c": 11.909}, "sites": [["Ba", "4d", 0, 0.5, 0.25], ["Ba", "4e", 0, 0, 0.1689], ["Ba", "4f", 0.3368, 0.3368, 0], ["Si", "8i", 0.1027, 0.7003, 0], ["Si", "8j", 0.2006, 0.2006, 0.3546]], "relaxed_in": "r²SCAN", "starting_structure": "a calculated one from the Materials Project"}, "ground_state": {"method": "r²SCAN", "program": "dft", "energy_above_hull_meV_per_atom": 0, "magnetic_order": "none"}, "notes_on_the_results": {"notes": ["The bands are r²SCAN's, corrected by a fit to HSE06's own levels at 33 k-points. Near the edges the fit misses a point that is left out of it by about 3 meV, on average.", "The bands have a gap of 0.33 eV, against a gap of 0.10 eV in r²SCAN with spin–orbit coupling. HSE06 was made self-consistent on a thin k-mesh, which can widen a narrow gap by about 0.05 eV.", "Within 0.3 eV of their bottom, the conduction bands have minima at Γ (one valley).", "The sums count the calculated bands' states within 1.2 eV of the band edges, with BoltzTraP2's limit on the Fermi function's argument (fd._FD_XMAX) set to 60. For the second set, our script finds the mean squared velocity at each energy in bins of 0.005 meV, on up to eight randomly shifted k-meshes.", "BoltzTraP2 interpolated the bands from 144 k-points that symmetry leaves distinct, and misses further points near the edges by about 2 meV. The crystal's lattice planes lie up to 11.9 Å apart, so each k-point near a band edge was put on a line of 12 across the zone, at right angles to those planes. As a check, the sums were repeated with lines of half as many, and with a Fourier series that is smoother from one line to the next, each time with other random shifts. That changes the given tables of Seebeck coefficients and conductivities by 5% or less, with a coefficient's size taken as at least 86 μV/K and at most 500. Any that it changes by over 5%, or doesn't give, is null, as is an axis's coefficient wherever its conductivity is. So is any mass or power factor that rests on one, or itself changes by over 10%, or whose best doping isn't settled.", "The undoped crystal's own electrons and holes change the coefficient by 10 μV/K or more up to 10¹⁹ per cm³ at 600 K and up to 10²⁰ at 900 K, and the second set's often at heavier doping and lower temperature too. Those values hang on the gap, and on giving electrons and holes the same relaxation time.", "The highest power factor is sought among the dopings of 10¹⁷ to 10²¹ per cm³ that give the coefficient the carriers' own sign, and leave the Fermi level within 0.5 eV of the gap. At 300 and 600 K its coefficient is under 100 μV/K in size, so the carriers' own conduction of heat would leave a poor thermoelectric.", "The remaining notes are on the crystal's structure and ground state.", "In r²SCAN, a gap as narrow as this crystal's is often half the real one, or less."]}, "run_times": {"this_property": ["r²SCAN+SOC single point with band energies, 5 runs (28 atoms, 36 k-points): from 28 s (bands at 3 k-points) to 2.9 min (bands at 62 k-points) on 16 vCPUs, summing to 5.8 min.", "Gaussian-process model of a hybrid's correction to the bands, 3 runs: 1 to 2 s each on 4 vCPUs (AMD EPYC), summing to 5 s.", "HSE06+SOC single point with band energies, 3 runs (28 atoms, 4 k-points, light settings): from 2.2 min (bands at 9 k-points) to 8.3 min (bands at 12 k-points) on 32 vCPUs, summing to 15 min.", "r²SCAN+SOC single point with band energies, 2 runs (28 atoms, 36 k-points): 3.6 min (bands at 40 k-points) and 9.2 min (bands at 39 k-points) on 16 vCPUs (Intel Xeon).", "BoltzTraP2, band interpolation and Boltzmann transport, 3 runs (28 atoms, 18 bands): from 9 s (93 irreducible k-points) to 10 s (144 irreducible k-points) on 4 vCPUs (AMD EPYC), summing to 29 s.", "BoltzTraP2, band interpolation and search for valleys (28 atoms, 18 bands, 71 irreducible k-points): 3 s on 4 vCPUs (AMD EPYC).", "Together these used 13 vCPU-hours."]}}